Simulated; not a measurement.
{"material": "amorphous Si₉₅B₅ oxynitride with 5% N", "nominal_atomic_percent": {"B": 1.71, "N": 3.29, "O": 62.54, "Si": 32.46}, "how_its_cells_were_made": "The learned potential PET-MAD-S 1.6 cooled 6 melts of about 101 atoms (starting temperature 4300 to 4500 K) at 120 K/ps, with its pressure corrected to DFT's, to 45% of their starting temperature, and then to 300 K in a few ps. VASP, in r²SCAN+rVV10 without spin, then relaxed each glass's atoms and volume at 0 K. Springs kept the hot anions from pairing. So fast a quench leaves more disorder than a real glass has, and the composition may really crystallise or unmix.", "cell": "Number 2 of 6. One cell's values scatter about the glass's.", "atoms_in_the_cell": {"B": 2, "N": 4, "O": 63, "Si": 33}, "structure": {"method": "A learned potential's quench, last relaxed in r²SCAN+rVV10 by our DFT code.", "cubic_cell_side_angstrom": 11.517, "positions_angstrom": {"B": [[3.87, 0.61, 10.04], [8.25, 8.3, 8.75]], "N": [[9.28, 4.67, 9.2], [0.03, 0.69, 0.58], [7.2, 2.82, 9.78], [8.51, 4.62, 1.09]], "O": [[4.35, 1.56, 3.17], [9.65, 9.55, 5.14], [6.56, 0.03, 2.78], [5.35, 4.77, 7.27], [2.62, 0.66, 10.62], [4.56, 8.41, 5.1], [10.52, 5.72, 2.68], [1.24, 7.6, 0.02], [2.32, 3.65, 6.04], [2.71, 6.89, 3.97], [10.97, 10.78, 3.0], [6.12, 3.15, 0.64], [4.08, 1.89, 7.08], [9.06, 2.09, 8.4], [2.36, 1.14, 1.68], [6.7, 2.15, 7.07], [8.47, 7.22, 9.5], [7.09, 0.34, 8.96], [7.3, 4.66, 5.22], [10.95, 8.86, 7.4], [7.96, 5.9, 7.28], [2.22, 3.22, 3.43], [4.01, 8.69, 8.27], [3.26, 6.7, 6.53], [5.01, 5.82, 4.81], [6.02, 10.13, 7.44], [11.21, 11.51, 5.49], [1.64, 7.64, 8.22], [10.84, 5.69, 0.17], [2.07, 0.77, 4.34], [2.46, 3.17, 8.68], [5.21, 3.23, 5.18], [8.49, 8.29, 7.37], [1.36, 8.5, 2.37], [5.71, 0.68, 5.21], [4.75, 3.92, 9.87], [10.97, 3.38, 1.45], [7.76, 9.42, 9.33], [1.55, 1.29, 6.91], [9.67, 4.13, 6.53], [0.23, 2.47, 4.96], [0.84, 2.85, 10.77], [3.67, 10.54, 6.44], [11.03, 6.13, 7.47], [1.28, 5.33, 10.01], [0.5, 5.02, 4.67], [6.52, 5.65, 9.43], [11.08, 7.39, 9.68], [4.1, 11.23, 9.01], [9.49, 6.18, 5.0], [0.13, 7.51, 4.39], [8.99, 11.42, 1.45], [2.1, 9.3, 4.75], [9.74, 2.42, 10.92], [0.04, 3.66, 8.36], [10.96, 9.54, 0.77], [8.88, 0.35, 4.05], [4.88, 1.43, 10.49], [4.29, 10.56, 3.78], [7.94, 2.17, 2.31], [3.9, 6.21, 8.97], [1.92, 10.21, 0.54], [8.76, 10.73, 7.27]], "Si": [[10.15, 4.84, 1.37], [2.73, 1.69, 3.14], [5.71, 2.82, 10.59], [0.36, 6.48, 10.76], [5.73, 4.67, 5.68], [10.16, 10.92, 4.4], [2.59, 2.52, 7.19], [7.41, 10.51, 8.18], [3.89, 6.93, 5.08], [7.46, 1.8, 8.43], [9.53, 9.37, 6.75], [8.03, 5.8, 8.9], [5.4, 1.96, 6.14], [1.76, 0.3, 0.43], [10.42, 4.67, 7.87], [3.64, 9.75, 5.02], [8.91, 3.09, 9.72], [5.11, 5.13, 8.85], [8.09, 0.58, 2.65], [0.88, 1.07, 5.44], [7.56, 3.38, 1.34], [1.2, 3.78, 9.5], [3.2, 7.32, 8.02], [0.03, 7.53, 8.14], [10.9, 6.08, 4.19], [5.26, 0.33, 3.7], [8.61, 5.23, 5.96], [4.44, 10.18, 7.83], [1.32, 3.66, 4.73], [10.58, 11.0, 1.41], [11.15, 2.34, 0.22], [0.97, 8.94, 0.89], [1.56, 8.05, 3.87]]}}, "density": {"method": "The volume that VASP's r²SCAN+rVV10 gave after the learned potential's quench.", "known_error": "It was 4% from the measured density (root mean square) in 45 oxide glasses and dense films.", "caution": "Some of these results are doubtful; see the notes after them.", "g_per_cm3": 2.19, "notes_on_the_results": {"caution": ["In this cell, 9.7% of the volume lies over 2.2 Å from any atom, where another cell of this glass has 3%. Such holes can put the density, the conductivity and the dielectric constants far under a dense film's."]}}, "thermal_conductivity": {"method": "Calculated by the harmonic theory of Allen and Feldman, in r²SCAN+rVV10 without spin, by our plane-wave PAW DFT code. That relaxed the cell's atoms again at its volume, to 0.003 eV/Å, and found its force constants by perturbation theory, at 500 eV and Γ. They were interpolated to 4×4×4 wavevectors, with the long-ranged forces of the Born charges. A mode's diffusivity sums its couplings to the others by the heat flux, and we gave that sum's delta function a Gaussian's standard deviation of 1.5 meV, which is four spacings of the lower half of the modes. The modes have Bose–Einstein statistics, and the structure is frozen at every temperature. Anharmonicity, the long free paths of sound waves, any electrons' heat and a film's interfaces are left out.", "known_error": "It usually reads low, and it failed its check on films. For about 55 bulk oxide glasses at room temperature, it gave a median 0.8 of the measured value, and 0.65 to 1.1 for eight in ten. About a quarter of those were measured as diffusivities, which we multiplied by our own heat capacities. For 19 oxide and nitride films the median was 0.8 too, but that range was 0.5 to 1.6, and it predicted the changes between one laboratory's films no better than assuming none. In–Zn and In–Ga–Zn oxides read 0.45 to 0.75, and no oxide of Hf or Zr could be checked. Other temperatures are nearly unchecked, and the cold values can be much lower still, as Si₃N₄'s was at 100 K.", "at_300_k_w_per_m_k": 0.857, "along_x_y_and_z_at_300_k_w_per_m_k": [0.94, 0.882, 0.748], "by_temperature_w_per_m_k": {"100 K": 0.409, "150 K": 0.578, "200 K": 0.698, "250 K": 0.788, "300 K": 0.857, "400 K": 0.953, "500 K": 1.01, "600 K": 1.06}}, "dielectric_response": {"method": "Perturbation theory in r²SCAN+rVV10 by our DFT code, on a shifted 2×2×2 mesh, with the ions' part from the harmonic modes at Γ. One soft mode can dominate that part in a cell.", "known_error": "These weren't themselves checked against measurements. In 356 oxide cells both constants were a median 2% above those of a method in VASP, whose static constant erred by about 25% against measured oxides. That one was 1.6 to 1.8 times too high for five of nine films with much La or Zr, and only 0.4 to 0.6 of the four highest measured constants, those of Nb₂O₅, SrTa₂O₆, LaLuO₃ and a bismuth borate.", "electronic_dielectric_constant": 2.18, "static_dielectric_constant": 3.83, "mean_born_charges_e": {"B": 2.29, "N": -1.84, "O": -1.6, "Si": 3.14}}, "run_times": ["r²SCAN+rVV10 relaxation, perturbation theory with a field and Allen–Feldman sums in our DFT code (102 atoms): 826 s on 16 vCPUs (AMD EPYC)."]}